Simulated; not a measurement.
{"what": "the O 1s, Ti 2p and Hf 4f XPS lines at a defect", "defect": "interstitial O", "place": "1.5 Å from the electrode's outer plane at interface 1", "stack": "amorphous HfO₂ between TiN(001) electrodes with 5.2 more O per nm²", "series": ["XPS lines: Interstitial O, in a stack of amorphous HfO₂ between TiN(001) electrodes with 5.2 more O per nm², by its depth", "XPS lines: Interstitial O at the interface, for amorphous HfO₂ between electrodes, by the electrode", "XPS lines: Interstitials at interface 1, in a stack of amorphous HfO₂ between TiN(001) electrodes with 5.2 more O per nm², by the element"], "model": "The clean cell has 301 atoms and an area of 116 Å², with sides of 10.8 and 10.8 Å. It repeats the electrode and the oxide with no vacuum, so it's a shorted capacitor with two interfaces, whose outer planes of metal are 20.0 Å apart. The electrode is 5 atomic planes of rock-salt TiN(001). It has r²SCAN's lattice. The oxide has 6 O atoms beyond its formula for each interface. So thin a glass lies partly in layers along the electrodes. In r²SCAN this glass's bands lie about 0.3 eV higher in its middle than near its faces, which a charged defect feels. The learned potential PET-MAD melted the oxide and cooled it over 19 ps to its bulk's density, with springs that kept the electrode whole and the layers from mixing. r²SCAN took the lowest of 3 such stacks, tried 14 local disturbances on it (none of the last round lowered it by over 0.06 eV), and relaxed its atoms and period. It is one model, and a real interface has many structures. A barrier comes from a straight line through the oxide's inner potentials, extended towards the metal, though in a glass they can bend. ", "method": "XPS binding energies by ΔSCF in VASP 6.6.1, with plane waves to 420 eV and PAW potentials, in the meta-GGA r²SCAN, the meta-GGA LAK and the GGA PBEsol, each self-consistent. A binding energy is the total energy with one core electron taken from one atom, less the ground state's, with the atoms held. The valence electrons relax about the hole. The hole is spherical and has no spin, and the other core electrons are frozen, so there are no multiplets, spin–orbit splittings, satellites or widths. The structures were relaxed beforehand in our DFT code's r²SCAN. The runs have the one k-point (¼, ¼, 0), 0.2 eV of Gaussian smearing and no spin. The electron goes to the Fermi level, so the cell stays neutral. The hole's periodic images are removed by this study's own model of a Gaussian charge between grounded plates, with the oxide's calculated optical permittivity. The metal's electrons screen the hole, partly on its own atom, whose gain is counted in the bands within about 1 eV of the Fermi level. Holes are made only in the metal and within about 5.5 Å of it, since in so small a cell a further one and its images can pull the oxide's conduction band down to the Fermi level. The defect has the lowest form that a search found near its site, from starts that were built by rule or proposed by learned potentials. It's named as it was built, and its bonds show what it became. Only a few of the added and near atoms have a hole. Most near ones were picked for a bond to an added atom or for the largest change of their potential in our DFT code, so they aren't typical. The Fermi level sets its charge. Its own images are removed by that model too, with the static permittivity and a charge that is fitted to the far atoms' levels. The PAW files are Hf_sv_GW, N, O and Ti_sv. Where mixing didn't settle, a run went on by direct minimisation, and any error from FEXCP is that first try's.", "known_errors": "Against measurements, this study's HSE06 values (r²SCAN's at metals) were off on average by 0.32 eV (28.4%) in 55 shifts of atoms at interfaces or defects (with the right sign in 50 of the 51 of 0.3 eV or more), 0.33 eV (12.1%) in 16 shifts between layers (with the right sign in 16 of the 16 of 0.3 eV or more) and 0.42 eV (42% of a typical shift of 1 eV) in 38 lines counted from another element's or from a metal's Fermi level. Our marks are 25% with nine right signs in ten for each of the first two groups, and 0.5 eV for the third. By those, the first misses. Without GeO₂'s values, whose miss led us to change Ge's PAW file, the first group was 0.29 eV (26.6%) off, and the first misses. 49 more measured values have no calculated one. A measured peak's assignment to a bonding is itself often inferred, and some were measured on another shell, as Ga's and Ge's 3d. Of the shifts in the first two groups, O's 12 were 0.50 eV (32.1%) off. As a test of the frozen core, HSE06's shifts between gas molecules were set against all-electron ΔSCF in PySCF: O 1s was, on average over 15 shifts, 0.02 eV (1%) off; Ti 2p was, in one shift, 0.29 eV (7%) too large; Hf 4f was, on average over 3 shifts, 0.29 eV (21%) too large. The oxide's binding energies include this model's interface dipole, and are probably too high: against 18 measurements, such stacks' barriers for electrons in our DFT code's HSE06 were 0.8 eV off on average (25%) with oxidised interfaces and 1.3 eV (42%) with stoichiometric ones, mostly too low. In r²SCAN, in two stacks on Ru, a 4 × 4 mesh of k-points lowered the metal's line by 0.12 to 0.13 eV, which can be most of a metal atom's shift, and six of the oxide's by up to 0.06 eV (6% of a shift of 1 eV). In four stacks, twice the area moved eight of the oxide's lines by −0.07 to +0.12 eV. It raised most those whose hole draws part of an electron into the oxide, as happens where the barrier is low. ", "notes": ["With the defect, Ti124 lies 2.4 Å from its own site in the clean stack; 15 bonds beyond the defect's own atoms have formed or broken, so the changes include a rearrangement of the stack.", "In r²SCAN this glass's bands lie about 0.3 eV higher in its middle than near its faces, which a charged defect feels. ", "A hole within 3.5 Å of the metal can take much of an electron from it. Its value is then that of this well-screened state, which lies up to about 1 eV under the poorly screened one, may hold only part of the line's intensity, and doesn't count in a mean line. That is so in r²SCAN, LAK and PBEsol for Ti124 with the defect."], "conventions": "A shift is positive where the binding energy is higher, and counts from a layer's mean line in the clean stack: O 1s and Hf 4f from that of the amorphous HfO₂ and Ti 2p from that of the electrode. A mean line is that of the layer's regular inner atoms, with their mean initial state and the mean screening of up to three of them. In the oxide they are those 3 to 5.5 Å from the metal, which screens them more than it would a thick film, and so unevenly that this zero is uncertain by a few tenths of an eV. A shift's initial-state part is that of the core's Kohn–Sham level in the ground state, and its final-state part is the rest, which comes from how the hole is screened. Each binding energy is calculated as a difference from the same line in a gas, and put on an absolute scale by the measured O 1s at 539.9 eV in H₂O (as given in Huang, J. Chem. Theory Comput., 20, 7990, 2024) and Ti 2p₃/₂ at 465.4 eV in TiCl₄ (as given in Kahk, Faraday Discuss., 236, 364, 2022). A shift uses no measured value. Bader charges are our DFT code's, in r²SCAN, without the hole. Atoms keep their numbers in the clean stack. A depth counts from the plane that divides two layers, which an interface's own atoms can lie on either side of. Added atoms follow the last. A change is an atom's binding energy with the defect, less its own in the clean stack. Places in Å count from the defect's centre, with z across the layers.", "mean_lines_of_the_clean_stack": [{"line": "Ti 2p", "layer": "electrode", "inner_atoms": 13, "of_which_a_hole_counts_in_the_mean": 1, "shift_eV": "the zero", "Ti 2p₃/₂ binding energy from the Fermi level, eV": {"r²SCAN": 455.06, "LAK": 454.93, "PBEsol": 455.51}, "standard_deviation_of_their_initial_state_shifts_in_PBEsol_eV": 0.03}, {"line": "Hf 4f", "layer": "amorphous HfO₂", "inner_atoms": 15, "of_which_a_hole_counts_in_the_mean": 3, "shift_eV": "the zero", "Hf 4f binding energy from the Fermi level, less that of gaseous HfF₄ from the vacuum, eV": {"r²SCAN": -8.79, "LAK": -8.65, "PBEsol": -8.79}, "standard_deviation_of_their_initial_state_shifts_in_PBEsol_eV": 0.24, "part of the line that is screening by the other layers, in the continuum model, eV": -0.33}, {"line": "O 1s", "layer": "amorphous HfO₂", "inner_atoms": 31, "of_which_a_hole_counts_in_the_mean": 3, "shift_eV": "the zero", "O 1s binding energy from the Fermi level, eV": {"r²SCAN": 530.04, "LAK": 530.01, "PBEsol": 530.18}, "standard_deviation_of_their_initial_state_shifts_in_PBEsol_eV": 0.27, "part of the line that is screening by the other layers, in the continuum model, eV": -0.31}], "the_same_atoms_in_the_clean_stack": [{"atom": "Ti124", "place": "in the electrode's outer plane at interface 1", "bonds_angstrom": {"O132": 1.751, "N120": 2.113, "N113": 2.151, "N121": 2.153, "N112": 2.173, "N90": 2.328}, "bader_charge": 2.07, "Ti 2p shift, eV": {"r²SCAN": 0.97, "LAK": 1.02, "PBEsol": 0.81}, "parts_of_PBEsol's_shift_eV": {"initial_state": 0.38, "final_state": 0.43}, "Ti 2p₃/₂ binding energy from the Fermi level, eV": {"r²SCAN": 456.02, "LAK": 455.95, "PBEsol": 456.32}}, {"atom": "Hf201", "place": "3.3 Å into the amorphous HfO₂ from the electrode's outer plane at interface 1", "bonds_angstrom": {"O268": 2.008, "O192": 2.049, "O142": 2.053, "O216": 2.093, "O135": 2.171, "O230": 2.217}, "bader_charge": 2.67, "Hf 4f shift, eV": {"r²SCAN": -0.12, "LAK": -0.11, "PBEsol": -0.13}, "parts_of_PBEsol's_shift_eV": {"initial_state": -0.13, "final_state": 0.0}, "Hf 4f binding energy from the Fermi level, less that of gaseous HfF₄ from the vacuum, eV": {"r²SCAN": -8.91, "LAK": -8.76, "PBEsol": -8.92}, "its_gain_of_electrons_with_the_hole_in_r²SCAN": 0.13}, {"atom": "O192", "place": "2.0 Å into the amorphous HfO₂ from the electrode's outer plane at interface 1", "bonds_angstrom": {"Ti128": 1.87, "Hf201": 2.049, "Hf164": 2.442}, "bond_angles_degrees": [110, 122, 127], "bader_charge": -1.28, "O 1s shift, eV": {"r²SCAN": 0.01, "LAK": 0.06, "PBEsol": -0.05}, "parts_of_PBEsol's_shift_eV": {"initial_state": 0.54, "final_state": -0.59}, "O 1s binding energy from the Fermi level, eV": {"r²SCAN": 530.05, "LAK": 530.07, "PBEsol": 530.13}, "its_gain_of_electrons_with_the_hole_in_r²SCAN": 0.0}], "with_the_defect": [{"place": "1.5 Å into the amorphous HfO₂ from the electrode's outer plane at interface 1", "new_bonds_angstrom": {"Ti124–O188": 2.05, "Ti124–O216": 1.84, "Ti124–O287": 2.49, "Ti124–O302": 1.87, "Ti128–O302": 1.9, "O152–Hf256": 2.51, "Hf159–O175": 2.71, "Hf176–O223": 2.5, "Hf176–O292": 2.11, "Hf201–O302": 2.09}, "broken_bonds_angstrom": {"N90–Ti124": 4.56, "N112–Ti124": 4.39, "N113–Ti124": 3.44, "N120–Ti124": 3.81, "Hf134–O219": 2.94, "O152–Hf218": 3.17, "Hf176–O216": 3.4, "Hf211–O253": 2.85}, "atoms_with_a_hole": [{"atom": "O302", "which": "added", "place": "1.5 Å into the amorphous HfO₂ from the electrode's outer plane at interface 1", "bonds_angstrom": {"Ti124": 1.868, "Ti128": 1.904, "Hf201": 2.088}, "bond_angles_degrees": [107, 107, 108], "bader_charge": -1.14, "O 1s shift, eV": {"r²SCAN": -0.34, "LAK": -0.37, "PBEsol": -0.32}, "parts_of_PBEsol's_shift_eV": {"initial_state": 0.34, "final_state": -0.66}, "O 1s binding energy from the Fermi level, eV": {"r²SCAN": 529.69, "LAK": 529.64, "PBEsol": 529.86}, "its_gain_of_electrons_with_the_hole_in_r²SCAN": 0.0}, {"atom": "Ti124", "which": "bonded to the added O", "place": "2.0 Å into the amorphous HfO₂ from the electrode's outer plane at interface 1", "bonds_angstrom": {"O132": 1.773, "O216": 1.84, "O302": 1.868, "O188": 2.047, "N121": 2.225, "O287": 2.492}, "bader_charge": 2.26, "Ti 2p shift, eV": {"r²SCAN": 1.74, "LAK": 1.79, "PBEsol": 1.47}, "parts_of_PBEsol's_shift_eV": {"initial_state": 0.73, "final_state": 0.74}, "Ti 2p₃/₂ binding energy from the Fermi level, eV": {"r²SCAN": 456.79, "LAK": 456.72, "PBEsol": 456.98}, "its_gain_of_electrons_with_the_hole_in_r²SCAN": 0.87, "change_eV": {"r²SCAN": 0.77, "LAK": 0.78, "PBEsol": 0.66}, "parts_of_PBEsol's_change_eV": {"initial_state": 0.36, "final_state": 0.3}}, {"atom": "Hf201", "which": "bonded to the added O", "place": "3.2 Å into the amorphous HfO₂ from the electrode's outer plane at interface 1", "bonds_angstrom": {"O268": 2.037, "O192": 2.068, "O302": 2.088, "O142": 2.107, "O216": 2.231, "O135": 2.245, "O230": 2.269}, "bader_charge": 2.7, "Hf 4f shift, eV": {"r²SCAN": -0.27, "LAK": -0.26, "PBEsol": -0.29}, "parts_of_PBEsol's_shift_eV": {"initial_state": -0.23, "final_state": -0.06}, "Hf 4f binding energy from the Fermi level, less that of gaseous HfF₄ from the vacuum, eV": {"r²SCAN": -9.06, "LAK": -8.9, "PBEsol": -9.08}, "its_gain_of_electrons_with_the_hole_in_r²SCAN": 0.11, "change_eV": {"r²SCAN": -0.15, "LAK": -0.15, "PBEsol": -0.17}, "parts_of_PBEsol's_change_eV": {"initial_state": -0.1, "final_state": -0.07}}, {"atom": "O192", "which": "2.4 Å from the defect's centre", "place": "2.1 Å into the amorphous HfO₂ from the electrode's outer plane at interface 1", "bonds_angstrom": {"Hf164": 2.052, "Hf201": 2.068, "Ti128": 2.132}, "bond_angles_degrees": [99, 123, 137], "bader_charge": -1.32, "O 1s shift, eV": {"r²SCAN": -0.51, "LAK": -0.49, "PBEsol": -0.54}, "parts_of_PBEsol's_shift_eV": {"initial_state": -0.14, "final_state": -0.4}, "O 1s binding energy from the Fermi level, eV": {"r²SCAN": 529.53, "LAK": 529.53, "PBEsol": 529.65}, "its_gain_of_electrons_with_the_hole_in_r²SCAN": -0.01, "change_eV": {"r²SCAN": -0.53, "LAK": -0.55, "PBEsol": -0.49}, "parts_of_PBEsol's_change_eV": {"initial_state": -0.69, "final_state": 0.2}}], "near_atoms_angstrom": {"O302": [0.0, 0.0, 0.0], "Ti124": [-0.86, 1.57, 0.54], "Ti128": [-1.08, -0.86, -1.31], "Hf201": [0.04, -1.27, 1.66], "N120": [1.28, -0.52, -1.82], "O192": [-1.71, -1.56, 0.6], "O216": [-0.97, 0.66, 2.13], "O132": [0.71, 2.28, 0.93], "N121": [-1.58, 1.33, -1.56], "O230": [1.56, -2.38, 0.39], "O268": [1.82, -0.73, 2.5], "Ti110": [1.56, -2.39, -1.56], "O291": [3.26, 0.09, 0.37], "N108": [-0.59, -2.79, -1.7], "Ti123": [3.11, 0.2, -1.49], "O287": [-3.35, 1.35, 0.59], "N127": [-3.11, -1.17, -1.65]}, "PBEsol's initial-state changes of the near atoms' lines, with no hole, eV": {"Ti124 2p": 0.36, "Ti128 2p": 0.17, "Hf201 4f": -0.1, "N120 1s": -0.61, "O192 1s": -0.69, "O216 1s": 0.32, "O132 1s": -0.08, "N121 1s": -0.14, "O230 1s": -0.01, "O268 1s": -0.2, "Ti110 2p": -0.3, "O291 1s": 0.02, "N108 1s": -0.05, "Ti123 2p": 0.08, "O287 1s": 0.28, "N127 1s": -0.09}}], "agreement_of_the_functionals_on_the_changes": {"margin": 0.1, "all methods": {"on_each_atom's_sign": {"agree": 3, "disagree": 0}, "on_each_pair's_order": {"agree": 3, "disagree": 0}}, "LAK against r²SCAN": {"on_each_atom's_sign": {"agree": 3, "disagree": 0}, "on_each_pair's_order": {"agree": 3, "disagree": 0}, "mean_difference": -0.00333, "mean_absolute_difference_as_percent_of_the_mean_size": 2.1, "mean_absolute_difference_in_changes_between_atoms_as_percent_of_their_mean_size": 2.3}, "PBEsol against r²SCAN": {"on_each_atom's_sign": {"agree": 3, "disagree": 0}, "on_each_pair's_order": {"agree": 3, "disagree": 0}, "mean_difference": -0.03, "mean_absolute_difference_as_percent_of_the_mean_size": 11.7, "mean_absolute_difference_in_changes_between_atoms_as_percent_of_their_mean_size": 11.5}}, "median minutes for one hole on 32 CPUs, with each functional starting from the last one's orbitals": {"PBEsol": 15.2, "r²SCAN": 11.7, "LAK": 9.9}, "run_times": ["single points of the ground state in VASP, in PBEsol, then r²SCAN, then LAK, 2 runs (301 to 302 atoms): 3,192 to 3,814 s each on 32 vCPUs (AMD EPYC).", "single points with a core hole in VASP, in PBEsol, then r²SCAN, then LAK, 14 runs (301 to 302 atoms): 1,410 to 4,321 s each on 32 vCPUs (AMD EPYC, Intel Xeon)."]}